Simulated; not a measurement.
{"formula": "Rh2CuSi", "space_group": "P4/mmm", "property": "Bader charges", "method": {"name": "r²SCAN, with Bader's analysis of the density", "program": "our DFT code", "known_error": "In our tests on over 100 crystals, our DFT code's and VASP's mean charges of an element differed by 0.01 e in the median, and by about 0.3 e at most, in perchlorates, where our DFT code's match a calculation with all the electrons."}, "notes": ["A Bader charge is not an oxidation state: in a salt it's usually smaller, and in an alloy it also counts how the atoms share the space.", "Our own script averages the atoms' charges, and gives any maximum of the density on a bond between two like atoms of a non-metal or metalloid to those atoms.", "Electrons between the atoms, as in an electride, count as an atom's unless the density has a maximum there."], "structure": {"cell": {"a": 2.876, "c": 6.095}, "sites": [["Rh", "2g", 0, 0, 0.2722], ["Cu", "1c", 0.5, 0.5, 0], ["Si", "1d", 0.5, 0.5, 0.5]], "relaxed_in": "r²SCAN", "starting_structure": "a calculated one from the Alexandria database"}, "values": {"mean_charges_e": {"Rh": -0.65, "Cu": 0.18, "Si": 1.13}, "mean_basin_volumes_Å3": {"Rh": 15.4, "Cu": 11.0, "Si": 8.6}}, "ground_state": {"method": "r²SCAN", "program": "our DFT code", "energy_above_hull_meV_per_atom": 43, "magnetic_order": "none"}, "notes_on_the_results": {"notes": ["The remaining notes are on the crystal's structure and ground state.", "The crystal lies 43 meV per atom above another structure of this formula, one from the Materials Project in space group Fm-3m."]}, "run_times": {"this_property": ["Our DFT code, r²SCAN single point with Bader charges (4 atoms, 4,046 k-points): 27 s on 4 vCPUs (Intel Xeon)."]}}